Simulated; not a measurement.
{"formula": "Ca2HfWO6", "space_group": "P2_1/c", "property": "infrared spectrum", "method": {"name": "r²SCAN+U (U = 3 eV on W), from the harmonic vibrations at Γ and the Born charges, with those charges from Berry phases, and with the electronic permittivity in HSE06", "program": "dft", "known_error": "In our tests of r²SCAN on 200 measured infrared and Raman lines of 41 crystals, half of the frequencies were within 1.6% and nine in ten within 7%, soft ones worst, but no intensity was compared with a measurement; none of those tests was on a magnet."}, "notes": ["In our tests HSE06's electronic permittivity was 5% below the measured one in MnO, and 7 to 25% below PBEsol+U's in four oxides.", "By symmetry, the optical modes are 12Ag + 12Bg, seen in Raman spectra alone; and 17Au + 16Bu, seen in infrared spectra alone.", "Only a few kinds of bond are examined in naming a mode's motion, so it may also stretch others.", "The magnetic order has less symmetry than the atoms, and the modes are averaged over its domains, so any splitting that it causes is left out.", "The lines are at their harmonic, transverse frequencies. Stability away from Γ wasn't calculated. Intensities are areas, averaged over directions and for a mole of the formula as it's written. A relative one has the largest as 100, and is null where symmetry forbids the line. Brackets give the direction of the field that is absorbed. Only the main shares of the kinetic energy are given.", "The values leave out spin–orbit coupling.", "The remaining notes are on the crystal's structure and ground state.", "The gap in r²SCAN+U may be too narrow, but a U on Mo or W can also open a gap in a crystal that is really a metal.", "The magnetic orders were compared without spin–orbit coupling, which is strong on W, and can change which is lowest.", "r²SCAN+U can choose the wrong magnetic order, or give one to a crystal that really has none."], "caution": "Some of these results are doubtful; see the notes after them.", "structure": {"cell": {"a": 5.537, "b": 5.702, "c": 9.626, "beta": 125.27}, "sites": [["Ca", "4e", 0.2655, 0.052, 0.7494], ["Hf", "2a", 0, 0, 0], ["W", "2d", 0.5, 0, 0.5], ["O", "4e", 0.1525, 0.034, 0.2538], ["O", "4e", 0.2538, 0.7062, 0.056], ["O", "4e", 0.3555, 0.2084, 0.0524]], "relaxed_in": "r²SCAN+U (U = 3 eV on W)", "starting_structure": "a guess, made by putting other elements into a known structure and scaling its cell"}, "values": {"infrared_active_lines": 33, "strongest_line_cm-1": 538, "its_intensity_km_per_mol": 1400, "total_intensity_km_per_mol": 11003, "highest_polar_longitudinal_frequency_cm-1": 726, "lines": [{"frequency_cm-1": 83, "symmetry": "Au (∥ b)", "relative_intensity": 0, "raman_active": false, "kinetic_energy": "Hf 42%, W 35%, O 16%"}, {"frequency_cm-1": 97, "symmetry": "Bu (⊥ b)", "relative_intensity": 3, "raman_active": false, "kinetic_energy": "Hf 48%, W 37%"}, {"frequency_cm-1": 116, "symmetry": "Au (∥ b)", "relative_intensity": 0, "raman_active": false, "kinetic_energy": "Hf 46%, W 44%"}, {"frequency_cm-1": 125, "symmetry": "Au (∥ b)", "relative_intensity": 0, "raman_active": false, "kinetic_energy": "Hf 34%, Ca 32%, W 25%"}, {"frequency_cm-1": 132, "symmetry": "Bu (⊥ b)", "relative_intensity": 3, "raman_active": false, "kinetic_energy": "Ca 37%, W 29%, Hf 24%"}, {"frequency_cm-1": 149, "symmetry": "Ag", "relative_intensity": null, "raman_active": true, "kinetic_energy": "O 73%, Ca 27%"}, {"frequency_cm-1": 151, "symmetry": "Bg", "relative_intensity": null, "raman_active": true, "kinetic_energy": "O 64%, Ca 36%"}, {"frequency_cm-1": 156, "symmetry": "Bu (⊥ b)", "relative_intensity": 19, "raman_active": false, "kinetic_energy": "Ca 57%, W 18%"}, {"frequency_cm-1": 161, "symmetry": "Au (∥ b)", "relative_intensity": 1, "raman_active": false, "kinetic_energy": "Ca 77%"}, {"frequency_cm-1": 171, "symmetry": "Ag", "relative_intensity": null, "raman_active": true, "kinetic_energy": "Ca 77%, O 23%"}, {"frequency_cm-1": 174, "symmetry": "Ag", "relative_intensity": null, "raman_active": true, "kinetic_energy": "Ca 95%"}, {"frequency_cm-1": 176, "symmetry": "Au (∥ b)", "relative_intensity": 7, "raman_active": false, "kinetic_energy": "Hf 40%, W 35%, O 21%"}, {"frequency_cm-1": 182, "symmetry": "Bg", "relative_intensity": null, "raman_active": true, "kinetic_energy": "Ca 62%, O 38%"}, {"frequency_cm-1": 187, "symmetry": "Bu (⊥ b)", "relative_intensity": 17, "raman_active": false, "kinetic_energy": "Ca 46%, W 25%"}, {"frequency_cm-1": 202, "symmetry": "Bu (⊥ b)", "relative_intensity": 37, "raman_active": false, "kinetic_energy": "Hf 46%, Ca 21%, O 20%"}, {"frequency_cm-1": 204, "symmetry": "Au (∥ b)", "relative_intensity": 4, "raman_active": false, "kinetic_energy": "Ca 68%, W 25%"}, {"frequency_cm-1": 209, "symmetry": "Bu (⊥ b)", "relative_intensity": 21, "raman_active": false, "kinetic_energy": "Hf 48%, W 28%"}, {"frequency_cm-1": 215, "symmetry": "Bg", "relative_intensity": null, "raman_active": true, "kinetic_energy": "Ca 51%, O 49%"}, {"frequency_cm-1": 219, "symmetry": "Au (∥ b)", "relative_intensity": 3, "raman_active": false, "kinetic_energy": "Hf 55%, W 28%"}, {"frequency_cm-1": 229, "symmetry": "Bg", "relative_intensity": null, "raman_active": true, "kinetic_energy": "Ca 61%, O 39%"}, {"frequency_cm-1": 238, "symmetry": "Au (∥ b)", "relative_intensity": 0, "raman_active": false, "kinetic_energy": "O 90%"}, {"frequency_cm-1": 238, "symmetry": "Bg", "relative_intensity": null, "raman_active": true, "kinetic_energy": "Ca 56%, O 44%"}, {"frequency_cm-1": 254, "symmetry": "Au (∥ b)", "relative_intensity": 36, "raman_active": false, "kinetic_energy": "O 65%, Ca 26%"}, {"frequency_cm-1": 254, "symmetry": "Ag", "relative_intensity": null, "raman_active": true, "kinetic_energy": "Ca 73%, O 27%"}, {"frequency_cm-1": 256, "symmetry": "Bu (⊥ b)", "relative_intensity": 29, "raman_active": false, "kinetic_energy": "O 46%, Ca 25%, W 15%"}, {"frequency_cm-1": 264, "symmetry": "Bu (⊥ b)", "relative_intensity": 15, "raman_active": false, "kinetic_energy": "O 44%, Ca 29%, W 22%"}, {"frequency_cm-1": 281, "symmetry": "Ag", "relative_intensity": null, "raman_active": true, "kinetic_energy": "O 84%, Ca 16%"}, {"frequency_cm-1": 284, "symmetry": "Bu (⊥ b)", "relative_intensity": 21, "raman_active": false, "kinetic_energy": "O 75%"}, {"frequency_cm-1": 293, "symmetry": "Ag", "relative_intensity": null, "raman_active": true, "kinetic_energy": "O 93%"}, {"frequency_cm-1": 293, "symmetry": "Au (∥ b)", "relative_intensity": 68, "raman_active": false, "kinetic_energy": "O 80%"}, {"frequency_cm-1": 302, "symmetry": "Au (∥ b)", "relative_intensity": 14, "raman_active": false, "kinetic_energy": "Ca 41%, O 34%"}, {"frequency_cm-1": 333, "symmetry": "Au (∥ b)", "relative_intensity": 4, "raman_active": false, "kinetic_energy": "O 83%"}, {"frequency_cm-1": 334, "symmetry": "Bu (⊥ b)", "relative_intensity": 50, "raman_active": false, "kinetic_energy": "O 74%"}, {"frequency_cm-1": 340, "symmetry": "Bg", "relative_intensity": null, "raman_active": true, "kinetic_energy": "O 78%, Ca 22%"}, {"frequency_cm-1": 344, "symmetry": "Bu (⊥ b)", "relative_intensity": 46, "raman_active": false, "kinetic_energy": "O 72%"}, {"frequency_cm-1": 350, "symmetry": "Bg", "relative_intensity": null, "raman_active": true, "kinetic_energy": "O 93%"}, {"frequency_cm-1": 351, "symmetry": "Ag", "relative_intensity": null, "raman_active": true, "kinetic_energy": "O 95%"}, {"frequency_cm-1": 373, "symmetry": "Bu (⊥ b)", "relative_intensity": 62, "raman_active": false, "kinetic_energy": "O 86%"}, {"frequency_cm-1": 392, "symmetry": "Ag", "relative_intensity": null, "raman_active": true, "kinetic_energy": "O 99%"}, {"frequency_cm-1": 397, "symmetry": "Au (∥ b)", "relative_intensity": 6, "raman_active": false, "kinetic_energy": "O 89%"}, {"frequency_cm-1": 398, "symmetry": "Bu (⊥ b)", "relative_intensity": 0, "raman_active": false, "kinetic_energy": "O 92%"}, {"frequency_cm-1": 402, "symmetry": "Bg", "relative_intensity": null, "raman_active": true, "kinetic_energy": "O 98%"}, {"frequency_cm-1": 421, "symmetry": "Ag", "relative_intensity": null, "raman_active": true, "kinetic_energy": "O 100%"}, {"frequency_cm-1": 442, "symmetry": "Bg", "relative_intensity": null, "raman_active": true, "kinetic_energy": "O 100%"}, {"frequency_cm-1": 452, "symmetry": "Au (∥ b)", "relative_intensity": 1, "raman_active": false, "kinetic_energy": "O 89%"}, {"frequency_cm-1": 514, "symmetry": "Bu (⊥ b)", "relative_intensity": 4, "raman_active": false, "kinetic_energy": "O 97%", "motion": "stretches W–O and Hf–O"}, {"frequency_cm-1": 517, "symmetry": "Au (∥ b)", "relative_intensity": 31, "raman_active": false, "kinetic_energy": "O 96%", "motion": "stretches W–O and Hf–O"}, {"frequency_cm-1": 531, "symmetry": "Au (∥ b)", "relative_intensity": 56, "raman_active": false, "kinetic_energy": "O 97%", "motion": "stretches W–O and Hf–O"}, {"frequency_cm-1": 538, "symmetry": "Bu (⊥ b)", "relative_intensity": 100, "raman_active": false, "kinetic_energy": "O 98%", "motion": "stretches W–O and Hf–O"}, {"frequency_cm-1": 541, "symmetry": "Au (∥ b)", "relative_intensity": 41, "raman_active": false, "kinetic_energy": "O 97%", "motion": "stretches Hf–O and W–O"}, {"frequency_cm-1": 550, "symmetry": "Bu (⊥ b)", "relative_intensity": 86, "raman_active": false, "kinetic_energy": "O 98%", "motion": "stretches Hf–O and W–O"}, {"frequency_cm-1": 602, "symmetry": "Ag", "relative_intensity": null, "raman_active": true, "kinetic_energy": "O 100%", "motion": "stretches W–O and Hf–O"}, {"frequency_cm-1": 625, "symmetry": "Bg", "relative_intensity": null, "raman_active": true, "kinetic_energy": "O 100%", "motion": "stretches W–O and Hf–O"}, {"frequency_cm-1": 643, "symmetry": "Ag", "relative_intensity": null, "raman_active": true, "kinetic_energy": "O 100%", "motion": "stretches W–O and Hf–O"}, {"frequency_cm-1": 756, "symmetry": "Bg", "relative_intensity": null, "raman_active": true, "kinetic_energy": "O 98%", "motion": "stretches W–O and Hf–O"}, {"frequency_cm-1": 769, "symmetry": "Bg", "relative_intensity": null, "raman_active": true, "kinetic_energy": "O 100%", "motion": "stretches Hf–O and W–O"}, {"frequency_cm-1": 797, "symmetry": "Ag", "relative_intensity": null, "raman_active": true, "kinetic_energy": "O 100%", "motion": "stretches Hf–O and W–O"}]}, "ground_state": {"method": "r²SCAN+U", "program": "dft", "energy_above_hull_meV_per_atom": 60, "magnetic_order": "antiferromagnetic"}, "notes_on_the_results": {"notes": ["The second strongest line, at 550 cm⁻¹, is 86% as strong as the strongest, so a small error could make them change places.", "The Born charges, as means over directions and each element's atoms, are 2.48 for Ca, 5.84 for Hf, 4.80 for W and −2.60 for O. A line's dipole needn't follow from the mean Born charges, since their principal values run from −4.47 to −1.56 for O.", "The remaining notes are on the crystal's structure and ground state.", "The lowest calculated mixture of competing phases rests on the fitted energy of W, with which that metal's compounds are usually off by 0.1 eV for each of its atoms, and seldom by over 0.3. Alloys and other metal-rich compounds of W are left out in r²SCAN+U, and one of them might lower the mixture."]}, "run_times": {"this_property": ["r²SCAN+U finite-difference Γ-point phonons with their ground state (40 atoms, 36 k-points, spin-polarised): 57 min on 16 vCPUs (AMD EPYC).", "r²SCAN+U single point with Berry-phase polarisation, 61 runs (40 atoms, 72 k-points, spin-polarised): 73 s to 6.7 min each on 16 vCPUs, summing to 3.6 h.", "HSE06 single point (40 atoms, 12 k-points, spin-polarised): 19 min on 16 vCPUs (Intel Xeon).", "HSE06 DFPT permittivity and Born charges with their ground state (40 atoms, 12 k-points, further k-points of its own for the field's response, spin-polarised): 42 min on 32 vCPUs (Intel Xeon).", "Together these used 100 vCPU-hours."]}}